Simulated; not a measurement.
{"material": "amorphous Si₂Y₂O₇ on 4H-SiC", "family": "amorphous insulators on GaN and silicon carbide", "design": {"channel": "4H-SiC", "host": "Y", "guest": "Si", "share": 0.5, "nitrogen": 0}, "what": "one periodic stack of amorphous Si₂Y₂O₇ and 4H-SiC(0001), with two interfaces", "formula": "Y18C120H24O75Si138", "method": "Quenched from the melt with the learned potential PET-MAD, and partly relaxed in r²SCAN with the channel's inner planes held. The barriers use this stack's line-up, HSE06 edges for the channel, and dielectric-dependent PBE0 edges for the vibrating glass. The channel is two mirrored halves, whose backs are capped with hydrogen and face each other across a gap.", "check_against_measurements": {"summary": "Barriers for holes were compared with 18 photoemission values from three groups, mostly of simple oxides on GaN. A change of insulator within one group's values was 0.63 eV off, against 1.03 eV for predicting no change, but among the metal oxides alone it was hardly better than predicting no change. Barriers for electrons failed the same check (1.6 eV off, no better than no change), and oxynitrides, the interface's own dipole and the other properties are unchecked.", "properties": {"barrier for holes": {"bar": "missed, with an error in a change of 0.63 eV, where 0.5 was allowed and predicting no change gives 1.03", "least_change_taken_as_resolved": "0.65 eV"}}, "failed": {"barrier for electrons": "an error in a change of 1.63 eV, against a bar of 0.50 and 1.60 for predicting no change"}}, "known_limit": "Against 12 measured cases on GaN and SiC, ten of this method's conduction edges were within about 0.8 eV, as often high as low. MgO's was about 3 eV too low, and that of an oxide of Al and Ti 1.5 eV too high. So a change in the barrier for electrons between insulators was no better than predicting none.", "caveats": ["By our own rule, a cell is partly crystallised if its cations' strongest Bragg peak is over half a perfect crystal's. Glassy ones have 0.15 to 0.4 of it, and some lie between.", "The hybrid's gaps of these glasses can miss those of real films by about 2 eV either way. Silica's is 9.9 eV against a measured 8.9 (Afanas'ev and Stesmans, 2000), and MgO's barriers on GaN are 2.3 eV for holes and 0.1 for electrons, against a measured 1.2 and 2.8 (Supardan and colleagues, 2019)."], "against_photoemission": "This very pair wasn't compared. In the check's SiO₂ on 4H-SiC, the insulator's conduction edge over the channel's valence edge is 0.13 eV above one group's measured value, and the barrier for holes is 0.88 eV above one group's measured value. This design may miss by another amount.", "quench_ps": 13.8, "partly_crystallised": false, "strongest_bragg_peak_of_the_cations": 0.202, "barriers_ev": {"electrons": 2.753, "holes": 1.406}, "r2scan_gap_at_one_k_point_ev": 2.525, "largest_force_left_ev_angstrom": 0.045, "structure_from_learned_potential": {"lattice_angstrom": [[9.228, 5.328, 0.0], [-9.228, 5.328, 0.0], [0.0, 0.0, 46.124]], "sites_fractional": [["Si", 0.9984, 0.5029, 0.5937], ["Si", 0.1662, 0.8345, 0.5925], ["Si", 0.9997, 0.0011, 0.594], ["Si", 0.1584, 0.3252, 0.5974], ["Si", 0.3252, 0.6661, 0.5956], ["Si", 0.3424, 0.1707, 0.5943], ["Si", 0.4994, 0.5061, 0.5934], ["Si", 0.6658, 0.8369, 0.5923], ["Si", 0.4969, 0.9985, 0.5947], ["Si", 0.6683, 0.3393, 0.592], ["Si", 0.8295, 0.6686, 0.5933], ["Si", 0.8261, 0.1674, 0.5941], ["C", 0.1649, 0.6678, 0.5795], ["C", 0.3322, 0.0014, 0.5804], ["C", 0.1699, 0.1677, 0.5819], ["C", 0.3263, 0.4975, 0.5832], ["C", 0.4954, 0.8307, 0.581], ["C", 0.5002, 0.3394, 0.5801], ["C", 0.6647, 0.6691, 0.5792], ["C", 0.8333, 0.0026, 0.5802], ["C", 0.6611, 0.1678, 0.5799], ["C", 0.8345, 0.5044, 0.58], ["C", 0.9982, 0.8338, 0.5808], ["C", 0.9985, 0.3341, 0.5819], ["Si", 0.1668, 0.6668, 0.5391], ["Si", 0.3333, 0.0005, 0.5394], ["Si", 0.1675, 0.1673, 0.5401], ["Si", 0.3313, 0.4992, 0.5404], ["Si", 0.4987, 0.8325, 0.5397], ["Si", 0.4996, 0.3342, 0.5392], ["Si", 0.6663, 0.6669, 0.5388], ["Si", 0.8334, 0.0005, 0.5394], ["Si", 0.6655, 0.1665, 0.5394], ["Si", 0.8339, 0.5009, 0.5391], ["Si", 0.9996, 0.8334, 0.5394], ["Si", 0.0002, 0.3334, 0.5402], ["C", 0.1667, 0.5, 0.526], ["C", 0.3333, 0.8333, 0.526], ["C", 0.1667, 1.0, 0.526], ["C", 0.3333, 0.3333, 0.526], ["C", 0.5, 0.6667, 0.526], ["C", 0.5, 0.1667, 0.526], ["C", 0.6667, 0.5, 0.526], ["C", 0.8333, 0.8333, 0.526], ["C", 0.6667, 1.0, 0.526], ["C", 0.8333, 0.3333, 0.526], ["C", 0.0, 0.6667, 0.526], ["C", 0.0, 0.1667, 0.526], ["Si", 0.1667, 0.5, 0.485], ["Si", 0.3333, 0.8333, 0.485], ["Si", 0.1667, 1.0, 0.485], ["Si", 0.3333, 0.3333, 0.485], ["Si", 0.5, 0.6667, 0.485], ["Si", 0.5, 0.1667, 0.485], ["Si", 0.6667, 0.5, 0.485], ["Si", 0.8333, 0.8333, 0.485], ["Si", 0.6667, 1.0, 0.485], ["Si", 0.8333, 0.3333, 0.485], ["Si", 0.0, 0.6667, 0.485], ["Si", 0.0, 0.1667, 0.485], ["C", 0.1667, 0.6667, 0.4713], ["C", 0.3333, 0.0, 0.4713], ["C", 0.1667, 0.1667, 0.4713], ["C", 0.3333, 0.5, 0.4713], ["C", 0.5, 0.8333, 0.4713], ["C", 0.5, 0.3333, 0.4713], ["C", 0.6667, 0.6667, 0.4713], ["C", 0.8333, 0.0, 0.4713], ["C", 0.6667, 0.1667, 0.4713], ["C", 0.8333, 0.5, 0.4713], ["C", 0.0, 0.8333, 0.4713], ["C", 0.0, 0.3333, 0.4713], ["Si", 0.1667, 0.6667, 0.4304], ["Si", 0.3333, 0.0, 0.4304], ["Si", 0.1667, 0.1667, 0.4304], ["Si", 0.3333, 0.5, 0.4304], ["Si", 0.5, 0.8333, 0.4304], ["Si", 0.5, 0.3333, 0.4304], ["Si", 0.6667, 0.6667, 0.4304], ["Si", 0.8333, 0.0, 0.4304], ["Si", 0.6667, 0.1667, 0.4304], ["Si", 0.8333, 0.5, 0.4304], ["Si", 0.0, 0.8333, 0.4304], ["Si", 0.0, 0.3333, 0.4304], ["C", 1.0, 0.5, 0.4169], ["C", 0.1667, 0.8333, 0.4169], ["C", 0.0, 0.0, 0.4169], ["C", 0.1667, 0.3333, 0.4169], ["C", 0.3333, 0.6667, 0.4169], ["C", 0.3333, 0.1667, 0.4169], ["C", 0.5, 0.5, 0.4169], ["C", 0.6667, 0.8333, 0.4169], ["C", 0.5, 1.0, 0.4169], ["C", 0.6667, 0.3333, 0.4169], ["C", 0.8333, 0.6667, 0.4169], ["C", 0.8333, 0.1667, 0.4169], ["Si", 1.0, 0.5, 0.3758], ["Si", 0.1667, 0.8333, 0.3758], ["Si", 0.0, 0.0, 0.3758], ["Si", 0.1667, 0.3333, 0.3758], ["Si", 0.3333, 0.6667, 0.3758], ["Si", 0.3333, 0.1667, 0.3758], ["Si", 0.5, 0.5, 0.3758], ["Si", 0.6667, 0.8333, 0.3758], ["Si", 0.5, 1.0, 0.3758], ["Si", 0.6667, 0.3333, 0.3758], ["Si", 0.8333, 0.6667, 0.3758], ["Si", 0.8333, 0.1667, 0.3758], ["C", 0.1667, 0.6667, 0.3621], ["C", 0.3333, 0.0, 0.3621], ["C", 0.1667, 0.1667, 0.3621], ["C", 0.3333, 0.5, 0.3621], ["C", 0.5, 0.8333, 0.3621], ["C", 0.5, 0.3333, 0.3621], ["C", 0.6667, 0.6667, 0.3621], ["C", 0.8333, 0.0, 0.3621], ["C", 0.6667, 0.1667, 0.3621], ["C", 0.8333, 0.5, 0.3621], ["C", 0.0, 0.8333, 0.3621], ["C", 0.0, 0.3333, 0.3621], ["H", 0.1667, 0.6667, 0.3389], ["H", 0.3333, 0.0, 0.3389], ["H", 0.1667, 0.1667, 0.3389], ["H", 0.3333, 0.5, 0.3389], ["H", 0.5, 0.8333, 0.3389], ["H", 0.5, 0.3333, 0.3389], ["H", 0.6667, 0.6667, 0.3389], ["H", 0.8333, 0.0, 0.3389], ["H", 0.6667, 0.1667, 0.3389], ["H", 0.8333, 0.5, 0.3389], ["H", 0.0, 0.8333, 0.3389], ["H", 0.0, 0.3333, 0.3389], ["Si", 0.0051, 0.5098, 0.9995], ["Si", 0.168, 0.839, 0.0013], ["Si", 0.0024, 0.0062, 0.0026], ["Si", 0.1684, 0.3367, 0.0005], ["Si", 0.3321, 0.675, 0.9984], ["Si", 0.3341, 0.1703, 0.9994], ["Si", 0.5029, 0.5062, 0.0005], ["Si", 0.6721, 0.8401, 0.9985], ["Si", 0.5024, 0.0057, 0.997], ["Si", 0.6668, 0.341, 0.9992], ["Si", 0.829, 0.6658, 0.0006], ["Si", 0.8371, 0.1726, 0.0018], ["C", 0.1684, 0.6721, 0.0146], ["C", 0.3366, 0.0041, 0.0131], ["C", 0.1692, 0.1717, 0.0146], ["C", 0.3341, 0.5063, 0.0117], ["C", 0.5025, 0.8385, 0.0115], ["C", 0.501, 0.3378, 0.0138], ["C", 0.6678, 0.6727, 0.0141], ["C", 0.8346, 0.0048, 0.0147], ["C", 0.668, 0.1725, 0.0119], ["C", 0.8353, 0.5028, 0.0133], ["C", 0.9981, 0.8354, 0.0131], ["C", 0.0032, 0.3411, 0.0135], ["Si", 0.1672, 0.6675, 0.0549], ["Si", 0.3345, 0.0006, 0.0542], ["Si", 0.1674, 0.1678, 0.0551], ["Si", 0.3335, 0.5013, 0.0541], ["Si", 0.5001, 0.8343, 0.0536], ["Si", 0.5003, 0.334, 0.0545], ["Si", 0.6668, 0.6679, 0.0547], ["Si", 0.833, 0.0004, 0.0552], ["Si", 0.6662, 0.1675, 0.0541], ["Si", 0.8335, 0.5001, 0.0545], ["Si", 0.9993, 0.8334, 0.0548], ["Si", 0.0007, 0.335, 0.0547], ["C", 0.1667, 0.5, 0.0681], ["C", 0.3333, 0.8333, 0.0681], ["C", 0.1667, 1.0, 0.0681], ["C", 0.3333, 0.3333, 0.0681], ["C", 0.5, 0.6667, 0.0681], ["C", 0.5, 0.1667, 0.0681], ["C", 0.6667, 0.5, 0.0681], ["C", 0.8333, 0.8333, 0.0681], ["C", 0.6667, 1.0, 0.0681], ["C", 0.8333, 0.3333, 0.0681], ["C", 0.0, 0.6667, 0.0681], ["C", 0.0, 0.1667, 0.0681], ["Si", 0.1667, 0.5, 0.1092], ["Si", 0.3333, 0.8333, 0.1092], ["Si", 0.1667, 1.0, 0.1092], ["Si", 0.3333, 0.3333, 0.1092], ["Si", 0.5, 0.6667, 0.1092], ["Si", 0.5, 0.1667, 0.1092], ["Si", 0.6667, 0.5, 0.1092], ["Si", 0.8333, 0.8333, 0.1092], ["Si", 0.6667, 1.0, 0.1092], ["Si", 0.8333, 0.3333, 0.1092], ["Si", 0.0, 0.6667, 0.1092], ["Si", 0.0, 0.1667, 0.1092], ["C", 0.1667, 0.6667, 0.1229], ["C", 0.3333, 0.0, 0.1229], ["C", 0.1667, 0.1667, 0.1229], ["C", 0.3333, 0.5, 0.1229], ["C", 0.5, 0.8333, 0.1229], ["C", 0.5, 0.3333, 0.1229], ["C", 0.6667, 0.6667, 0.1229], ["C", 0.8333, 0.0, 0.1229], ["C", 0.6667, 0.1667, 0.1229], ["C", 0.8333, 0.5, 0.1229], ["C", 0.0, 0.8333, 0.1229], ["C", 0.0, 0.3333, 0.1229], ["Si", 0.1667, 0.6667, 0.1638], ["Si", 0.3333, 0.0, 0.1638], ["Si", 0.1667, 0.1667, 0.1638], ["Si", 0.3333, 0.5, 0.1638], ["Si", 0.5, 0.8333, 0.1638], ["Si", 0.5, 0.3333, 0.1638], ["Si", 0.6667, 0.6667, 0.1638], ["Si", 0.8333, 0.0, 0.1638], ["Si", 0.6667, 0.1667, 0.1638], ["Si", 0.8333, 0.5, 0.1638], ["Si", 0.0, 0.8333, 0.1638], ["Si", 0.0, 0.3333, 0.1638], ["C", 1.0, 0.5, 0.1773], ["C", 0.1667, 0.8333, 0.1773], ["C", 0.0, 0.0, 0.1773], ["C", 0.1667, 0.3333, 0.1773], ["C", 0.3333, 0.6667, 0.1773], ["C", 0.3333, 0.1667, 0.1773], ["C", 0.5, 0.5, 0.1773], ["C", 0.6667, 0.8333, 0.1773], ["C", 0.5, 1.0, 0.1773], ["C", 0.6667, 0.3333, 0.1773], ["C", 0.8333, 0.6667, 0.1773], ["C", 0.8333, 0.1667, 0.1773], ["Si", 1.0, 0.5, 0.2184], ["Si", 0.1667, 0.8333, 0.2184], ["Si", 0.0, 0.0, 0.2184], ["Si", 0.1667, 0.3333, 0.2184], ["Si", 0.3333, 0.6667, 0.2184], ["Si", 0.3333, 0.1667, 0.2184], ["Si", 0.5, 0.5, 0.2184], ["Si", 0.6667, 0.8333, 0.2184], ["Si", 0.5, 1.0, 0.2184], ["Si", 0.6667, 0.3333, 0.2184], ["Si", 0.8333, 0.6667, 0.2184], ["Si", 0.8333, 0.1667, 0.2184], ["C", 0.1667, 0.6667, 0.232], ["C", 0.3333, 0.0, 0.232], ["C", 0.1667, 0.1667, 0.232], ["C", 0.3333, 0.5, 0.232], ["C", 0.5, 0.8333, 0.232], ["C", 0.5, 0.3333, 0.232], ["C", 0.6667, 0.6667, 0.232], ["C", 0.8333, 0.0, 0.232], ["C", 0.6667, 0.1667, 0.232], ["C", 0.8333, 0.5, 0.232], ["C", 0.0, 0.8333, 0.232], ["C", 0.0, 0.3333, 0.232], ["H", 0.1667, 0.6667, 0.2552], ["H", 0.3333, 0.0, 0.2552], ["H", 0.1667, 0.1667, 0.2552], ["H", 0.3333, 0.5, 0.2552], ["H", 0.5, 0.8333, 0.2552], ["H", 0.5, 0.3333, 0.2552], ["H", 0.6667, 0.6667, 0.2552], ["H", 0.8333, 0.0, 0.2552], ["H", 0.6667, 0.1667, 0.2552], ["H", 0.8333, 0.5, 0.2552], ["H", 0.0, 0.8333, 0.2552], ["H", 0.0, 0.3333, 0.2552], ["O", 0.3023, 0.0074, 0.8952], ["Y", 0.2825, 0.107, 0.8424], ["O", 0.8085, 0.1602, 0.6281], ["O", 0.1953, 0.2168, 0.8728], ["Y", 0.7455, 0.9721, 0.7547], ["O", 0.9254, 0.2135, 0.7411], ["O", 0.6621, 0.3622, 0.9631], ["O", 0.3941, 0.0484, 0.7143], ["O", 0.1698, 0.8213, 0.6286], ["O", 0.0215, 0.8668, 0.8983], ["O", 0.6223, 0.2374, 0.8515], ["Y", 0.3118, 0.5618, 0.7433], ["O", 0.0722, 0.5059, 0.7406], ["O", 0.8694, 0.5035, 0.8498], ["Y", 0.5981, 0.8025, 0.8631], ["Y", 0.0289, 0.3138, 0.7869], ["O", 0.806, 0.6739, 0.6287], ["O", 0.3392, 0.0939, 0.7943], ["O", 0.5164, 0.5344, 0.6297], ["Si", 0.6672, 0.6803, 0.6419], ["O", 0.1432, 0.2941, 0.6336], ["O", 0.6946, 0.857, 0.9635], ["O", 0.6611, 0.4323, 0.8104], ["Si", 0.0079, 0.1702, 0.9528], ["O", 0.9127, 0.0941, 0.6733], ["O", 0.3867, 0.1811, 0.6301], ["Si", 0.0501, 0.1279, 0.6546], ["Si", 0.1616, 0.8446, 0.8921], ["O", 0.9596, 0.1253, 0.9207], ["O", 0.0735, 0.7713, 0.7994], ["Y", 0.4146, 0.3361, 0.7832], ["O", 0.3679, 0.3249, 0.8266], ["Si", 0.4649, 0.9412, 0.7149], ["Y", 0.0762, 0.6075, 0.8294], ["O", 0.121, 0.4285, 0.8287], ["Si", 0.6446, 0.4957, 0.9476], ["O", 0.1589, 0.8259, 0.9657], ["O", 0.8836, 0.407, 0.7911], ["O", 0.2284, 0.3502, 0.7653], ["Si", 0.9073, 0.9642, 0.812], ["O", 0.3074, 0.6852, 0.9629], ["Y", 0.9739, 0.6214, 0.7164], ["O", 0.0265, 0.5383, 0.9636], ["Y", 0.8676, 0.8321, 0.9315], ["O", 0.8833, 0.0835, 0.795], ["O", 0.2874, 0.6927, 0.7903], ["Y", 0.3261, 0.9819, 0.6662], ["O", 0.4504, 0.8823, 0.6818], ["O", 0.1478, 0.3143, 0.9647], ["O", 0.0671, 0.816, 0.7457], ["Si", 0.1641, 0.6895, 0.9501], ["O", 0.7424, 0.8844, 0.9021], ["O", 0.0076, 0.0042, 0.6292], ["O", 0.0614, 0.0362, 0.8282], ["Y", 0.9647, 0.0675, 0.8734], ["Si", 0.5421, 0.2772, 0.6495], ["Si", 0.571, 0.5055, 0.8954], ["O", 0.4851, 0.983, 0.6292], ["O", 0.4737, 0.5762, 0.8878], ["Si", 0.6669, 0.1377, 0.8721], ["O", 0.7963, 0.8875, 0.8385], ["O", 0.8277, 0.1634, 0.8681], ["O", 0.1448, 0.3892, 0.7015], ["Y", 0.6943, 0.0196, 0.9305], ["O", 0.5191, 0.3758, 0.92], ["O", 0.47, 0.5944, 0.7776], ["Si", 0.9983, 0.3538, 0.7203], ["O", 0.6385, 0.0487, 0.7203], ["Y", 0.3167, 0.3876, 0.6764], ["O", 0.0044, 0.0231, 0.9665], ["Si", 0.6454, 0.6421, 0.7098], ["O", 0.6434, 0.1675, 0.9067], ["O", 0.6639, 0.7009, 0.6755], ["O", 0.6159, 0.4693, 0.8649], ["Y", 0.2846, 0.8914, 0.7733], ["Si", 0.7572, 0.4369, 0.7819], ["O", 0.0073, 0.5291, 0.6292], ["O", 0.8379, 0.5999, 0.7667], ["O", 0.3769, 0.8105, 0.7372], ["Si", 0.7017, 0.4121, 0.8445], ["O", 0.8604, 0.1716, 0.9659], ["Si", 0.9639, 0.7644, 0.7748], ["O", 0.1623, 0.724, 0.9163], ["O", 0.8876, 0.8585, 0.7837], ["O", 0.6712, 0.3646, 0.627], ["O", 0.5477, 0.9684, 0.8678], ["O", 0.288, 0.6553, 0.6314], ["Y", 0.6336, 0.2917, 0.7127], ["O", 0.7056, 0.7855, 0.7289], ["O", 0.8708, 0.3771, 0.7042], ["O", 0.7101, 0.605, 0.9177], ["Y", 0.6842, 0.026, 0.6632], ["O", 0.3299, 0.1657, 0.9651], ["O", 0.4664, 0.5349, 0.7121], ["Y", 0.2927, 0.4316, 0.8534], ["O", 0.5099, 0.358, 0.6752], ["O", 0.7369, 0.5547, 0.7105], ["Si", 0.1466, 0.667, 0.6441], ["O", 0.5166, 0.0192, 0.9614], ["O", 0.1908, 0.149, 0.6724], ["Si", 0.4498, 0.7108, 0.7974], ["O", 0.5215, 0.5144, 0.9653], ["O", 0.6656, 0.8243, 0.6285], ["O", 0.5781, 0.1714, 0.6685], ["O", 0.5701, 0.8744, 0.7875], ["O", 0.6279, 0.3373, 0.759], ["O", 0.1316, 0.7027, 0.6772], ["Y", 0.4435, 0.1422, 0.9291], ["O", 0.1673, 0.7877, 0.8602], ["O", 0.4413, 0.6636, 0.8313], ["O", 0.8048, 0.6435, 0.965]]}, "structure_after_r2scan": {"lattice_angstrom": [[9.228, 5.328, 0.0], [-9.228, 5.328, 0.0], [0.0, 0.0, 46.124]], "sites_fractional": [["Si", 0.9982, 0.4991, 0.5936], ["Si", 0.1659, 0.8307, 0.5928], ["Si", 0.0003, 0.9979, 0.594], ["Si", 0.159, 0.3217, 0.5975], ["Si", 0.3257, 0.6625, 0.5954], ["Si", 0.3429, 0.1668, 0.5944], ["Si", 0.4994, 0.5021, 0.5936], ["Si", 0.6663, 0.8329, 0.5928], ["Si", 0.4972, 0.9946, 0.5948], ["Si", 0.6687, 0.3358, 0.5922], ["Si", 0.8302, 0.6652, 0.5932], ["Si", 0.8269, 0.1641, 0.5944], ["C", 0.1649, 0.6648, 0.5794], ["C", 0.3321, 0.9977, 0.5805], ["C", 0.1705, 0.1647, 0.5818], ["C", 0.327, 0.4944, 0.5832], ["C", 0.4966, 0.8276, 0.581], ["C", 0.5006, 0.3362, 0.5802], ["C", 0.6649, 0.6659, 0.5793], ["C", 0.8335, 0.9992, 0.5804], ["C", 0.6619, 0.165, 0.5801], ["C", 0.8344, 0.5011, 0.5799], ["C", 0.9987, 0.8309, 0.5808], ["C", 0.9989, 0.331, 0.5819], ["Si", 0.1667, 0.6663, 0.5392], ["Si", 0.3331, 0.9998, 0.5396], ["Si", 0.1678, 0.1667, 0.5402], ["Si", 0.3314, 0.4985, 0.5405], ["Si", 0.499, 0.832, 0.5399], ["Si", 0.4996, 0.3337, 0.5393], ["Si", 0.6662, 0.6665, 0.539], ["Si", 0.8333, 0.9998, 0.5396], ["Si", 0.6655, 0.166, 0.5396], ["Si", 0.8339, 0.5004, 0.5392], ["Si", 0.9997, 0.8328, 0.5396], ["Si", 0.0002, 0.3329, 0.5403], ["C", 0.1667, 0.5, 0.526], ["C", 0.3333, 0.8333, 0.526], ["C", 0.1667, 1.0, 0.526], ["C", 0.3333, 0.3333, 0.526], ["C", 0.5, 0.6667, 0.526], ["C", 0.5, 0.1667, 0.526], ["C", 0.6667, 0.5, 0.526], ["C", 0.8333, 0.8333, 0.526], ["C", 0.6667, 1.0, 0.526], ["C", 0.8333, 0.3333, 0.526], ["C", 0.0, 0.6667, 0.526], ["C", 0.0, 0.1667, 0.526], ["Si", 0.1667, 0.5, 0.485], ["Si", 0.3333, 0.8333, 0.485], ["Si", 0.1667, 1.0, 0.485], ["Si", 0.3333, 0.3333, 0.485], ["Si", 0.5, 0.6667, 0.485], ["Si", 0.5, 0.1667, 0.485], ["Si", 0.6667, 0.5, 0.485], ["Si", 0.8333, 0.8333, 0.485], ["Si", 0.6667, 1.0, 0.485], ["Si", 0.8333, 0.3333, 0.485], ["Si", 0.0, 0.6667, 0.485], ["Si", 0.0, 0.1667, 0.485], ["C", 0.1667, 0.6667, 0.4713], ["C", 0.3333, 0.0, 0.4713], ["C", 0.1667, 0.1667, 0.4713], ["C", 0.3333, 0.5, 0.4713], ["C", 0.5, 0.8333, 0.4713], ["C", 0.5, 0.3333, 0.4713], ["C", 0.6667, 0.6667, 0.4713], ["C", 0.8333, 0.0, 0.4713], ["C", 0.6667, 0.1667, 0.4713], ["C", 0.8333, 0.5, 0.4713], ["C", 0.0, 0.8333, 0.4713], ["C", 0.0, 0.3333, 0.4713], ["Si", 0.1667, 0.6667, 0.4304], ["Si", 0.3333, 0.0, 0.4304], ["Si", 0.1667, 0.1667, 0.4304], ["Si", 0.3333, 0.5, 0.4304], ["Si", 0.5, 0.8333, 0.4304], ["Si", 0.5, 0.3333, 0.4304], ["Si", 0.6667, 0.6667, 0.4304], ["Si", 0.8333, 0.0, 0.4304], ["Si", 0.6667, 0.1667, 0.4304], ["Si", 0.8333, 0.5, 0.4304], ["Si", 0.0, 0.8333, 0.4304], ["Si", 0.0, 0.3333, 0.4304], ["C", 1.0, 0.5, 0.4169], ["C", 0.1667, 0.8333, 0.4169], ["C", 0.0, 0.0, 0.4169], ["C", 0.1667, 0.3333, 0.4169], ["C", 0.3333, 0.6667, 0.4169], ["C", 0.3333, 0.1667, 0.4169], ["C", 0.5, 0.5, 0.4169], ["C", 0.6667, 0.8333, 0.4169], ["C", 0.5, 1.0, 0.4169], ["C", 0.6667, 0.3333, 0.4169], ["C", 0.8333, 0.6667, 0.4169], ["C", 0.8333, 0.1667, 0.4169], ["Si", 1.0, 0.5, 0.3758], ["Si", 0.1667, 0.8333, 0.3758], ["Si", 0.0, 0.0, 0.3758], ["Si", 0.1667, 0.3333, 0.3758], ["Si", 0.3333, 0.6667, 0.3758], ["Si", 0.3333, 0.1667, 0.3758], ["Si", 0.5, 0.5, 0.3758], ["Si", 0.6667, 0.8333, 0.3758], ["Si", 0.5, 1.0, 0.3758], ["Si", 0.6667, 0.3333, 0.3758], ["Si", 0.8333, 0.6667, 0.3758], ["Si", 0.8333, 0.1667, 0.3758], ["C", 0.1667, 0.6667, 0.3621], ["C", 0.3333, 0.0, 0.3621], ["C", 0.1667, 0.1667, 0.3621], ["C", 0.3333, 0.5, 0.3621], ["C", 0.5, 0.8333, 0.3621], ["C", 0.5, 0.3333, 0.3621], ["C", 0.6667, 0.6667, 0.3621], ["C", 0.8333, 0.0, 0.3621], ["C", 0.6667, 0.1667, 0.3621], ["C", 0.8333, 0.5, 0.3621], ["C", 0.0, 0.8333, 0.3621], ["C", 0.0, 0.3333, 0.3621], ["H", 0.1667, 0.6667, 0.3389], ["H", 0.3333, 0.0, 0.3389], ["H", 0.1667, 0.1667, 0.3389], ["H", 0.3333, 0.5, 0.3389], ["H", 0.5, 0.8333, 0.3389], ["H", 0.5, 0.3333, 0.3389], ["H", 0.6667, 0.6667, 0.3389], ["H", 0.8333, 0.0, 0.3389], ["H", 0.6667, 0.1667, 0.3389], ["H", 0.8333, 0.5, 0.3389], ["H", 0.0, 0.8333, 0.3389], ["H", 0.0, 0.3333, 0.3389], ["Si", 0.0035, 0.5053, 0.0001], ["Si", 0.1678, 0.8353, 0.0012], ["Si", 0.002, 0.0028, 0.0026], ["Si", 0.1675, 0.3327, 0.0003], ["Si", 0.3315, 0.6705, 0.9987], ["Si", 0.3336, 0.1665, 0.9995], ["Si", 0.5028, 0.5019, 0.0003], ["Si", 0.6715, 0.836, 0.9987], ["Si", 0.5023, 0.0017, 0.9972], ["Si", 0.6667, 0.3364, 0.9998], ["Si", 0.8281, 0.6614, 0.0009], ["Si", 0.8372, 0.1688, 0.0016], ["C", 0.1679, 0.669, 0.0148], ["C", 0.3361, 0.0006, 0.0132], ["C", 0.1689, 0.1686, 0.0146], ["C", 0.3339, 0.5025, 0.0116], ["C", 0.5018, 0.8346, 0.0116], ["C", 0.5003, 0.3342, 0.0139], ["C", 0.6669, 0.6688, 0.0142], ["C", 0.8345, 0.0017, 0.0148], ["C", 0.6683, 0.1688, 0.0121], ["C", 0.8347, 0.4993, 0.0138], ["C", 0.9979, 0.8323, 0.013], ["C", 0.0027, 0.3375, 0.0136], ["Si", 0.1672, 0.6671, 0.0549], ["Si", 0.3344, 0.9999, 0.0541], ["Si", 0.1674, 0.1673, 0.055], ["Si", 0.3334, 0.5005, 0.0539], ["Si", 0.5, 0.8335, 0.0535], ["Si", 0.5, 0.3332, 0.0545], ["Si", 0.6665, 0.6673, 0.0546], ["Si", 0.833, 0.9999, 0.055], ["Si", 0.6664, 0.1669, 0.054], ["Si", 0.8334, 0.4995, 0.0546], ["Si", 0.9992, 0.8328, 0.0546], ["Si", 0.0005, 0.3343, 0.0546], ["C", 0.1667, 0.5, 0.0681], ["C", 0.3333, 0.8333, 0.0681], ["C", 0.1667, 1.0, 0.0681], ["C", 0.3333, 0.3333, 0.0681], ["C", 0.5, 0.6667, 0.0681], ["C", 0.5, 0.1667, 0.0681], ["C", 0.6667, 0.5, 0.0681], ["C", 0.8333, 0.8333, 0.0681], ["C", 0.6667, 1.0, 0.0681], ["C", 0.8333, 0.3333, 0.0681], ["C", 0.0, 0.6667, 0.0681], ["C", 0.0, 0.1667, 0.0681], ["Si", 0.1667, 0.5, 0.1092], ["Si", 0.3333, 0.8333, 0.1092], ["Si", 0.1667, 1.0, 0.1092], ["Si", 0.3333, 0.3333, 0.1092], ["Si", 0.5, 0.6667, 0.1092], ["Si", 0.5, 0.1667, 0.1092], ["Si", 0.6667, 0.5, 0.1092], ["Si", 0.8333, 0.8333, 0.1092], ["Si", 0.6667, 1.0, 0.1092], ["Si", 0.8333, 0.3333, 0.1092], ["Si", 0.0, 0.6667, 0.1092], ["Si", 0.0, 0.1667, 0.1092], ["C", 0.1667, 0.6667, 0.1229], ["C", 0.3333, 0.0, 0.1229], ["C", 0.1667, 0.1667, 0.1229], ["C", 0.3333, 0.5, 0.1229], ["C", 0.5, 0.8333, 0.1229], ["C", 0.5, 0.3333, 0.1229], ["C", 0.6667, 0.6667, 0.1229], ["C", 0.8333, 0.0, 0.1229], ["C", 0.6667, 0.1667, 0.1229], ["C", 0.8333, 0.5, 0.1229], ["C", 0.0, 0.8333, 0.1229], ["C", 0.0, 0.3333, 0.1229], ["Si", 0.1667, 0.6667, 0.1638], ["Si", 0.3333, 0.0, 0.1638], ["Si", 0.1667, 0.1667, 0.1638], ["Si", 0.3333, 0.5, 0.1638], ["Si", 0.5, 0.8333, 0.1638], ["Si", 0.5, 0.3333, 0.1638], ["Si", 0.6667, 0.6667, 0.1638], ["Si", 0.8333, 0.0, 0.1638], ["Si", 0.6667, 0.1667, 0.1638], ["Si", 0.8333, 0.5, 0.1638], ["Si", 0.0, 0.8333, 0.1638], ["Si", 0.0, 0.3333, 0.1638], ["C", 1.0, 0.5, 0.1773], ["C", 0.1667, 0.8333, 0.1773], ["C", 0.0, 0.0, 0.1773], ["C", 0.1667, 0.3333, 0.1773], ["C", 0.3333, 0.6667, 0.1773], ["C", 0.3333, 0.1667, 0.1773], ["C", 0.5, 0.5, 0.1773], ["C", 0.6667, 0.8333, 0.1773], ["C", 0.5, 1.0, 0.1773], ["C", 0.6667, 0.3333, 0.1773], ["C", 0.8333, 0.6667, 0.1773], ["C", 0.8333, 0.1667, 0.1773], ["Si", 1.0, 0.5, 0.2184], ["Si", 0.1667, 0.8333, 0.2184], ["Si", 0.0, 0.0, 0.2184], ["Si", 0.1667, 0.3333, 0.2184], ["Si", 0.3333, 0.6667, 0.2184], ["Si", 0.3333, 0.1667, 0.2184], ["Si", 0.5, 0.5, 0.2184], ["Si", 0.6667, 0.8333, 0.2184], ["Si", 0.5, 1.0, 0.2184], ["Si", 0.6667, 0.3333, 0.2184], ["Si", 0.8333, 0.6667, 0.2184], ["Si", 0.8333, 0.1667, 0.2184], ["C", 0.1667, 0.6667, 0.232], ["C", 0.3333, 0.0, 0.232], ["C", 0.1667, 0.1667, 0.232], ["C", 0.3333, 0.5, 0.232], ["C", 0.5, 0.8333, 0.232], ["C", 0.5, 0.3333, 0.232], ["C", 0.6667, 0.6667, 0.232], ["C", 0.8333, 0.0, 0.232], ["C", 0.6667, 0.1667, 0.232], ["C", 0.8333, 0.5, 0.232], ["C", 0.0, 0.8333, 0.232], ["C", 0.0, 0.3333, 0.232], ["H", 0.1667, 0.6667, 0.2552], ["H", 0.3333, 0.0, 0.2552], ["H", 0.1667, 0.1667, 0.2552], ["H", 0.3333, 0.5, 0.2552], ["H", 0.5, 0.8333, 0.2552], ["H", 0.5, 0.3333, 0.2552], ["H", 0.6667, 0.6667, 0.2552], ["H", 0.8333, 0.0, 0.2552], ["H", 0.6667, 0.1667, 0.2552], ["H", 0.8333, 0.5, 0.2552], ["H", 0.0, 0.8333, 0.2552], ["H", 0.0, 0.3333, 0.2552], ["O", 0.297, 0.9832, 0.8951], ["Y", 0.2882, 0.0752, 0.8426], ["O", 0.811, 0.1552, 0.6283], ["O", 0.2002, 0.1928, 0.8733], ["Y", 0.7526, 0.9509, 0.754], ["O", 0.932, 0.1925, 0.7421], ["O", 0.6641, 0.3538, 0.9638], ["O", 0.4025, 0.0326, 0.7136], ["O", 0.1691, 0.8145, 0.6289], ["O", 0.0174, 0.8525, 0.8988], ["O", 0.6082, 0.2063, 0.8506], ["Y", 0.3171, 0.5358, 0.7448], ["O", 0.0772, 0.4833, 0.7419], ["O", 0.8594, 0.4643, 0.8538], ["Y", 0.6016, 0.7855, 0.8629], ["Y", 0.035, 0.2841, 0.788], ["O", 0.808, 0.6685, 0.6287], ["O", 0.3436, 0.0553, 0.7956], ["O", 0.5172, 0.5281, 0.6299], ["Si", 0.669, 0.6722, 0.6422], ["O", 0.145, 0.2886, 0.6336], ["O", 0.6949, 0.8501, 0.9638], ["O", 0.6679, 0.4103, 0.8111], ["Si", 0.0081, 0.1641, 0.9524], ["O", 0.9164, 0.0859, 0.6736], ["O", 0.3904, 0.1748, 0.63], ["Si", 0.0538, 0.122, 0.6545], ["Si", 0.1529, 0.8232, 0.8923], ["O", 0.9597, 0.116, 0.9203], ["O", 0.0808, 0.7259, 0.8004], ["Y", 0.417, 0.3031, 0.7828], ["O", 0.3715, 0.2913, 0.8261], ["Si", 0.4708, 0.9233, 0.7146], ["Y", 0.062, 0.565, 0.833], ["O", 0.1243, 0.3988, 0.8305], ["Si", 0.644, 0.4834, 0.9479], ["O", 0.1589, 0.8186, 0.9655], ["O", 0.8833, 0.3713, 0.7941], ["O", 0.2333, 0.3228, 0.7664], ["Si", 0.9137, 0.9309, 0.8128], ["O", 0.3045, 0.6761, 0.9632], ["Y", 0.9784, 0.5987, 0.7169], ["O", 0.0227, 0.5303, 0.9644], ["Y", 0.8638, 0.8186, 0.9324], ["O", 0.896, 0.0507, 0.7942], ["O", 0.3064, 0.6544, 0.7881], ["Y", 0.3334, 0.9704, 0.6661], ["O", 0.4565, 0.8674, 0.6812], ["O", 0.1463, 0.3088, 0.9645], ["O", 0.0758, 0.7865, 0.7476], ["Si", 0.1605, 0.6785, 0.9507], ["O", 0.738, 0.8663, 0.9032], ["O", 0.0087, 0.9985, 0.6291], ["O", 0.0669, 0.0056, 0.8295], ["Y", 0.9695, 0.0466, 0.8735], ["Si", 0.5454, 0.2674, 0.6497], ["Si", 0.5718, 0.4874, 0.8958], ["O", 0.4852, 0.9753, 0.6291], ["O", 0.4751, 0.5583, 0.8882], ["Si", 0.6478, 0.1019, 0.8709], ["O", 0.8031, 0.8644, 0.8398], ["O", 0.8072, 0.1213, 0.869], ["O", 0.1504, 0.3709, 0.7025], ["Y", 0.6975, 0.0112, 0.9303], ["O", 0.519, 0.3603, 0.9208], ["O", 0.4859, 0.5579, 0.7773], ["Si", 0.0034, 0.3328, 0.7214], ["O", 0.6449, 0.0307, 0.7199], ["Y", 0.3228, 0.3783, 0.6764], ["O", 0.0037, 0.0176, 0.9665], ["Si", 0.6516, 0.6222, 0.71], ["O", 0.6227, 0.1345, 0.9052], ["O", 0.6688, 0.6853, 0.676], ["O", 0.6091, 0.4427, 0.8653], ["Y", 0.2932, 0.8542, 0.7753], ["Si", 0.7612, 0.4043, 0.7829], ["O", 0.0064, 0.5227, 0.6292], ["O", 0.8472, 0.5645, 0.7667], ["O", 0.3869, 0.7925, 0.7369], ["Si", 0.6943, 0.3824, 0.8453], ["O", 0.861, 0.166, 0.9656], ["Si", 0.9725, 0.7274, 0.7763], ["O", 0.1543, 0.7046, 0.9167], ["O", 0.8939, 0.8152, 0.7871], ["O", 0.6735, 0.359, 0.6273], ["O", 0.5272, 0.9356, 0.8645], ["O", 0.2881, 0.6494, 0.6311], ["Y", 0.6378, 0.2713, 0.713], ["O", 0.7178, 0.7646, 0.7295], ["O", 0.8753, 0.3553, 0.7055], ["O", 0.7124, 0.5886, 0.9176], ["Y", 0.6894, 0.0171, 0.6631], ["O", 0.3282, 0.1588, 0.9651], ["O", 0.4731, 0.5186, 0.7126], ["Y", 0.3043, 0.4054, 0.853], ["O", 0.5113, 0.3433, 0.6758], ["O", 0.7405, 0.5324, 0.7107], ["Si", 0.1464, 0.6589, 0.644], ["O", 0.5166, 0.0126, 0.9617], ["O", 0.1942, 0.1413, 0.672], ["Si", 0.4683, 0.6763, 0.7969], ["O", 0.5219, 0.5058, 0.9651], ["O", 0.667, 0.8171, 0.6292], ["O", 0.5842, 0.1617, 0.668], ["O", 0.5864, 0.8417, 0.7877], ["O", 0.6326, 0.3038, 0.7601], ["O", 0.1353, 0.6907, 0.6774], ["Y", 0.4331, 0.1226, 0.9292], ["O", 0.1528, 0.7599, 0.8608], ["O", 0.4576, 0.6328, 0.8309], ["O", 0.8031, 0.635, 0.9654]]}, "definitions": "The barrier for holes is the channel's valence edge less the insulator's, and that for electrons is the insulator's conduction edge less the channel's. By our own rule, the glass's valence edge passes over one filled level for every 20 anions, which in oxides usually puts it 0.2 to 0.7 eV under the highest, and with nitrogen can put it further. Its conduction edge passes over up to as many empty levels that are spread over fewer than ten atoms.", "run_times": ["r²SCAN and HSE06 on the channel's crystal (8 atoms): 8 s on 16 vCPUs (Intel Xeon).", "melt, quench and vibrations of the glass with PET-MAD, 6 runs (110 atoms): 1,613 to 2,934 s each on 4 vCPUs (AMD EPYC).", "r²SCAN relaxation of the glass in the DFT code, 6 runs (110 atoms): 93 to 789 s each on 16 vCPUs (AMD EPYC, Intel Xeon).", "levels of the glass in the DFT code, once with HSE06 and twice with dielectric-dependent PBE0, 6 runs (110 atoms): 239 to 396 s each on 16 vCPUs (AMD EPYC, Intel Xeon).", "melt and quench of the insulator on the channel with PET-MAD, 10 runs (279 atoms): 650 to 1,751 s each on 16 vCPUs (AMD EPYC, Intel Xeon).", "r²SCAN relaxation of the stack in the DFT code, 10 runs (375 atoms): 175 to 555 s each on 16 vCPUs (AMD EPYC, Intel Xeon)."]}